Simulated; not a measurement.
{"film": "amorphous In₂O₃", "guest": "Ni", "method": "Plane-wave PAW DFT in our DFT code, at Γ, in fixed periodic cells with one added atom of the guest. Many starts were proposed by a learned potential, and r²SCAN found every structure here, with a cutoff of 330 eV, coarse grids and a held total spin. Energies are single points at those structures, with a free spin and the program's search for lower electronic states, in r²SCAN, r²SCAN+rVV10 and PBEsol at 570 eV, and in HSE06 and DD-PBE0 at 510 eV. (The cutoffs are smooth, and the program's warnings quote their upper ends, 10% higher.) Another method may prefer another site, spin or path than r²SCAN's. DD-PBE0 is PBE0 with 1/ε∞ of exact exchange, here 0.23. A full shell with a wide gap was tested for a magnetic state only in r²SCAN. There is no spin–orbit coupling, and no thermal or zero-point term. A cell's highest filled and lowest empty Kohn–Sham levels are given where they lie at the guest, shifted for its images, which can put them outside the gap.", "cells": "The film is modelled by 6 periodic cells, with no surface, which were chosen from 8 for a low energy and a wide gap. First the learned potential PET-MAD-S 1.6 quenched them from the melt at a median rate of about 60 K/ps, with springs to keep hot anions from pairing. r²SCAN, in an earlier build of our DFT code, then aged each by keeping whichever of over 100 local disturbances lowered it, and r²SCAN+rVV10 relaxed it to zero stress. This record uses 2 of them.", "check_against_measurements": "We found no measured energy of solution or charge level to check these against. Ten ions' bonds in silica, two silicate glasses and As₂Se₃ were a mean of 3.7% from those in X-ray absorption, and mostly too long, which missed our mark of 3%. The measured ions have compensating charges nearby, which these lack, and six are in a glass of another composition.", "known_errors": "Cells scatter by a median 0.14 eV, and in 10 trials another seed's first search moved the stablest energy by a mean of 0.15 eV (each about 6% of a typical one), and at worst by 0.65 eV. In cells four times as large, 9 energies at charge +1 moved by a mean of 0.02 eV (about 1%), 16 at +2 by 0.10 eV (2%), and 10 at higher charges by 0.25 eV (5%), and at worst by 0.53 eV. About a tenth of charged sites have a potential that is centred away from the guest, and can be further off. VASP's r²SCAN, at the same structures, differed from 21 energies of solution by a mean of 0.04 eV (1.5%). A search twice as hard found a site over 0.1 eV lower for 16 of 81 charges, and ended that much higher for 3. Real films have rarer and deeper sites, and other defects, than a few small cells do, and their density may differ.", "film_alone": {"atoms_in_a_cell": {"In": 42, "O": 63}, "density_g_per_cm3": 7.13, "r²SCAN_permittivity_at_Γ_as_a_median_of_three_cells": {"static": 15.25, "optical": 4.4}, "gap_at_Γ_eV": {"r²SCAN": 1.14, "r²SCAN+rVV10": 1.1, "PBEsol": 0.56, "HSE06": 2.1, "DD-PBE0": 2.64}}, "definitions": "An energy of solution is that of moving one atom from its own crystal (ferromagnetic fcc Ni, relaxed in each semilocal method on a dense mesh), or from the vacuum, to the lowest site found in a cell. Any electrons go to or from the middle of that method's gap. A real contact sets another Fermi level, and each eV higher adds the charge × 1 eV, so a negative energy needn't mean that the metal dissolves. A charge is the whole cell's, and needn't be the guest's oxidation state. Its images are corrected by Kumagai and Oba's scheme. Charges from −1 to +3 were tried. A learned potential relaxed over 100 starts in a cell, in its voids and its bonds, and at each charge r²SCAN relaxed the lowest few and some others. In cell 1 r²SCAN also started from low sites found there for Al, Fe and Co. In cell 2 r²SCAN also started from low sites found there for Co and Fe. The guest replaces no atom, so a slow reaction with the film could end lower. A charge has values only if r²SCAN leaves no loose electron, hole or spin in the film in at least half of the cells, though the film's own bonds may take up or give a pair of electrons. A level under 0 or over the gap lies in a band. Two of the film's atoms count as bonded up to 0.33 Å over their covalent radii's sum, unless both are Si, Ge, B or P and they share two or more N, O or C neighbours. A bond is listed as broken or made only if their distance also changes by over 0.5 Å, and a metal's contacts with metals, Si or Ge aren't listed.", "references'_moments_μB": {"the_free_atom": 2.0, "an_atom_of_its_crystal": {"r²SCAN": 0.7, "r²SCAN+rVV10": 0.7, "PBEsol": 0.6}}, "methods_agree_on": {"the_sign_from_its_crystal": true, "the_sign_from_the_free_atom": true}, "doubts": ["Some of these results are doubtful; see the notes after them."], "notes_on_the_results": {"doubts": ["At charge +2 in cell 2, in r²SCAN, r²SCAN+rVV10, PBEsol, HSE06 and DD-PBE0, an electron lies in the film, away from the guest.", "At charge +2 in cell 2, the program questions the state or energy in HSE06 and DD-PBE0 (gap_may_close).", "At charge +2, the cells' sites rank quite differently in PBEsol, HSE06 and DD-PBE0 than in r²SCAN, so the mean there is probably too high, and its levels unsure.", "At charge +3 in cell 2, in r²SCAN, r²SCAN+rVV10, PBEsol, HSE06 and DD-PBE0, an electron lies in the film, away from the guest.", "At charge +3 in cell 2, the program questions the state or energy in HSE06 and DD-PBE0 (gap_may_close).", "At charge +3, the cells' sites rank quite differently in HSE06 and DD-PBE0 than in r²SCAN, so the mean there is probably too high, and its levels unsure."]}, "run_times": ["the guest's starting places, by geometry alone, 2 runs: 19 to 20 s each on 4 vCPUs (Intel Xeon).", "relaxations with a learned potential, and not DFT, 20 runs (106 atoms): 5 to 18 s each on one shared H100.", "relaxations at each charge, in r²SCAN at the searches' cutoff, in our DFT code, 2 runs (106 atoms): 142 to 171 s each on one H100.", "relaxations at each charge, in r²SCAN at the searches' cutoff, in our DFT code, 9 runs (106 atoms): 285 to 1,405 s each on 4 vCPUs (AMD EPYC, AMD EPYC 9755, Intel Xeon).", "single points in r²SCAN, then r²SCAN+rVV10, then PBEsol, with the search for lower states, in our DFT code, 8 runs (105 to 106 atoms): 98 to 363 s each on 8 vCPUs (AMD EPYC, AMD EPYC 9755).", "single points in HSE06, then DD-PBE0, with the search for lower states, in our DFT code, 2 runs (105 atoms): 24 to 28 s each on one H200.", "relaxations of the film with the guest taken out, in r²SCAN at the searches' cutoff, in our DFT code, 5 runs (105 atoms): 156 to 299 s each on 4 vCPUs (AMD EPYC 9755).", "single points in r²SCAN, with the search for lower states, in our DFT code, 5 runs (105 atoms): 47 to 255 s each on 8 vCPUs (AMD EPYC 9755, Intel Xeon Platinum 8259CL).", "single points in HSE06, then DD-PBE0, with the search for lower states, in our DFT code, 6 runs (106 atoms): 28 to 50 s each on one H100.", "the free atom in r²SCAN, in our DFT code (1 atoms): 366 s on 8 vCPUs (AMD EPYC).", "the free atom in r²SCAN+rVV10, in our DFT code (1 atoms): 402 s on 8 vCPUs (AMD EPYC).", "the free atom in PBEsol, in our DFT code (1 atoms): 344 s on 8 vCPUs (AMD EPYC).", "the free atom in HSE06, in our DFT code (1 atoms): 171 s on 8 vCPUs (AMD EPYC).", "the free atom in DD-PBE0, in our DFT code (1 atoms): 319 s on 8 vCPUs (AMD EPYC).", "the guest's own crystal, relaxed in r²SCAN, in our DFT code (1 atoms): 9 s on 8 vCPUs (AMD EPYC).", "the guest's own crystal, relaxed in r²SCAN+rVV10, in our DFT code (1 atoms): 8 s on 8 vCPUs (AMD EPYC).", "the guest's own crystal, relaxed in PBEsol, in our DFT code (1 atoms): 8 s on 8 vCPUs (AMD EPYC)."]}